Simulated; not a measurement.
{"formula": "PdGaF6", "space_group": "P-1", "property": "phonon spectrum", "method": {"name": "harmonic phonons by finite displacements in r²SCAN", "program": "The DFT code for the forces and phonopy 4.13 for the interpolation, with our own scripts for the force constants and sums", "known_error": "In our tests of r²SCAN on magnetic insulators, mostly with a U, the highest optical frequency at Γ, without any longitudinal shift, was typically 1% from the measured one and at worst 35% (17 crystals), and the entropy, which lacks the spins' part, up to 22% too low (4)."}, "notes": ["The force constants are from frozen waves at 8 distinct wavevectors, on a superlattice that is at least 9 Å across.", "The LO–TO splitting is from Born charges and ε∞ found by perturbation theory with PBEsol+U, on the crystal as relaxed in PBEsol+U, with a U of 3.5 eV on Pd, so the longitudinal modes and the highest frequency are less sure than the rest.", "The optical frequencies at Γ are without the shift of the longitudinal modes.", "On a superlattice under 10 Å across the displacements may be off by 5% or more, since it has few of the long waves on which they rest.", "The sums over the modes are given whether or not the crystal survives to each temperature, and leave out anharmonicity, thermal expansion and the spins' part.", "An instability between the calculated wavevectors could be missed, as could a weak one to a uniform strain.", "The Debye temperature is that of a Debye spectrum with the same mean frequency, and can lie far from the usual one, which rests on the sound waves.", "The dispersion's lines are in the reciprocal axes of the conventional cell, and run from Γ up to the wave that doubles the primitive cell. A point with * is interpolated, which is least sure for the lowest branches, and can make a real mode imaginary. At ζ = 0 the longitudinal modes have their shift for that direction. On a superlattice under 10 Å across, a low mode with * can be off by half or more, as one was in our test of HfVGe.", "Wavevectors q are in the reciprocal axes of the conventional cell.", "The remaining notes are on the crystal's structure and ground state.", "r²SCAN can choose the wrong magnetic order, or give one to a crystal that really has none."], "caution": "The crystal's structure or ground state is in some doubt; see the notes after the results.", "structure": {"cell": {"a": 4.908, "b": 4.927, "c": 5.304, "alpha": 62.81, "beta": 89.69, "gamma": 61.44}, "sites": [["Pd", "1a", 0, 0, 0], ["Ga", "1f", 0.5, 0, 0.5], ["F", "2i", 0.1132, 0.1437, 0.2526], ["F", "2i", 0.2507, 0.1523, 0.7433], ["F", "2i", 0.4198, 0.4571, 0.2697]], "relaxed_in": "r²SCAN", "starting_structure": "a calculated one from the Alexandria database"}, "values": {"has_imaginary_modes": false, "highest_frequency_cm-1": 636, "optical_frequencies_at_gamma_cm-1": [144, 158, 161, 196, 205, 220, 223, 235, 245, 269, 293, 314, 316, 342, 372, 384, 462, 535, 542, 560, 613], "highest_longitudinal_frequency_at_gamma_cm-1": 634, "frequencies_at_zone_boundary_cm-1": {"q = (0, 1/2, 0)": [66, 70, 124, 124, 135, 155, 189, 195, 202, 229, 248, 253, 257, 274, 309, 327, 341, 374, 410, 530, 537, 547, 559, 598], "q = (1/2, 0, 1/2)": [83, 90, 113, 132, 154, 165, 183, 189, 190, 210, 241, 244, 256, 292, 310, 338, 376, 394, 414, 538, 544, 548, 564, 577], "q = (1/2, 1/2, 1/2)": [85, 88, 110, 129, 149, 172, 181, 195, 197, 207, 243, 243, 262, 273, 320, 336, 377, 392, 407, 543, 546, 548, 558, 578], "q = (1/2, 1/2, 0)": [92, 115, 120, 128, 139, 144, 163, 168, 205, 223, 243, 264, 288, 295, 319, 327, 351, 355, 412, 461, 512, 560, 609, 632], "q = (0, 0, 1/2)": [99, 109, 117, 123, 153, 154, 175, 191, 200, 225, 236, 247, 284, 318, 330, 335, 337, 343, 422, 458, 513, 552, 611, 636], "q = (0, 1/2, 1/2)": [105, 107, 116, 122, 150, 158, 161, 190, 207, 208, 241, 262, 286, 308, 312, 330, 353, 364, 418, 456, 516, 548, 613, 629], "q = (1/2, 0, 0)": [108, 109, 117, 122, 144, 155, 170, 184, 194, 226, 230, 262, 293, 296, 336, 342, 353, 360, 405, 460, 512, 546, 612, 625]}, "dispersion_cm-1": {"(ζ, 0, 0)": {"ζ = 0": [0, 0, 0, 144, 160, 161, 196, 216, 221, 223, 241, 245, 269, 293, 314, 342, 346, 378, 402, 462, 535, 545, 613, 620], "ζ = 1/8*": [32, 35, 40, 144, 153, 169, 195, 209, 215, 219, 234, 253, 272, 300, 317, 335, 352, 379, 398, 462, 532, 544, 613, 621], "ζ = 1/4*": [64, 68, 76, 140, 149, 176, 189, 191, 206, 219, 230, 260, 275, 315, 322, 327, 353, 383, 391, 461, 525, 544, 613, 623], "ζ = 3/8*": [91, 96, 104, 130, 148, 166, 175, 185, 197, 223, 230, 262, 282, 309, 329, 339, 348, 372, 400, 460, 516, 545, 612, 625], "ζ = 1/2": [108, 109, 117, 122, 144, 155, 170, 184, 194, 226, 230, 262, 293, 296, 336, 342, 353, 360, 405, 460, 512, 546, 612, 625]}, "(0, ζ, 0)": {"ζ = 0": [0, 0, 0, 144, 159, 161, 197, 205, 222, 226, 243, 245, 269, 293, 314, 325, 342, 373, 392, 462, 536, 547, 613, 632], "ζ = 1/8*": [15, 19, 54, 143, 154, 165, 192, 202, 221, 222, 239, 255, 271, 293, 307, 320, 342, 373, 394, 463, 536, 547, 612, 632], "ζ = 1/4*": [36, 39, 101, 139, 145, 171, 173, 197, 220, 222, 240, 255, 275, 285, 300, 321, 343, 374, 398, 471, 536, 547, 608, 622], "ζ = 3/8*": [57, 59, 125, 132, 141, 150, 183, 192, 213, 226, 244, 251, 266, 278, 308, 323, 342, 374, 406, 497, 537, 549, 591, 602], "ζ = 1/2": [66, 70, 124, 124, 135, 155, 189, 195, 202, 229, 248, 253, 257, 274, 309, 327, 341, 374, 410, 530, 537, 547, 559, 598]}, "(0, 0, ζ)": {"ζ = 0": [0, 0, 0, 144, 161, 162, 196, 205, 223, 232, 245, 263, 269, 293, 314, 319, 342, 376, 386, 462, 541, 556, 613, 629], "ζ = 1/8*": [30, 34, 44, 144, 157, 162, 195, 204, 221, 227, 241, 262, 277, 294, 316, 320, 344, 373, 388, 462, 539, 555, 613, 630], "ζ = 1/4*": [58, 66, 85, 141, 147, 164, 188, 203, 214, 220, 236, 257, 286, 299, 320, 323, 345, 363, 399, 460, 531, 553, 612, 633], "ζ = 3/8*": [83, 95, 117, 131, 137, 165, 179, 198, 202, 223, 235, 250, 285, 312, 325, 328, 344, 350, 414, 459, 519, 553, 611, 635], "ζ = 1/2": [99, 109, 117, 123, 153, 154, 175, 191, 200, 225, 236, 247, 284, 318, 330, 335, 337, 343, 422, 458, 513, 552, 611, 636]}}, "density_of_states": {"bin_width_cm-1": 40, "percent_of_modes": [0, 3, 8, 11, 12, 10, 8, 9, 8, 6, 3, 2, 3, 8, 3, 6]}, "mean_frequency_cm-1": 297, "mean_frequency_by_element_cm-1": {"Pd": 227, "Ga": 246, "F": 317}, "debye_temperature_of_the_mean_frequency_K": 569, "widest_gap_cm-1": 34, "branch_groups": [{"branches": 19, "range_cm-1": [0, 422], "kinetic_energy_percent": {"F": 72, "Ga": 14, "Pd": 14}}, {"branches": 5, "range_cm-1": [456, 636], "kinetic_energy_percent": {"F": 86}}], "zero_point_energy_meV_per_atom": 55.2, "vibrational_free_energy_meV_per_atom": {"50 K": 55, "100 K": 53, "200 K": 42, "298 K": 23, "600 K": -74, "1000 K": -259}, "vibrational_entropy_J_per_K_mol_atoms": {"50 K": 1.4, "100 K": 5.6, "200 K": 14.9, "298 K": 22.5, "600 K": 38.1, "1000 K": 50.5}, "isochoric_heat_capacity_J_per_K_mol_atoms": {"50 K": 3.3, "100 K": 9.5, "200 K": 17.2, "298 K": 20.6, "600 K": 23.7, "1000 K": 24.5}, "isochoric_specific_heat_at_298_K_J_per_g_K": 0.567, "mean_on_site_force_constant_N_per_m": {"Pd": 473, "Ga": 332, "F": 140}, "rms_displacement_along_one_axis_at_298_K_Å": {"Pd": 0.075, "Ga": 0.079, "F": 0.106}, "rms_displacement_along_one_axis_at_0_K_Å": {"Pd": 0.033, "Ga": 0.038, "F": 0.062}, "rms_displacement_by_axis_at_298_K_Å": {"Pd": {"a": 0.077, "b": 0.076, "c": 0.072}, "Ga": {"a": 0.083, "b": 0.079, "c": 0.078}, "F": {"a": 0.106, "b": 0.102, "c": 0.109}}}, "ground_state": {"method": "r²SCAN", "program": "dft", "energy_above_hull_meV_per_atom": 53, "magnetic_order": "antiferromagnetic"}, "notes_on_the_results": {"notes": ["The zone's boundary is listed only where a wave doubles the cell. The softest mode there has 43% of its kinetic energy on Pd, 30% on F and 28% on Ga, and moves the atoms mostly along c.", "The forces are those of its calculated antiferromagnetic order at 0 K.", "The remaining notes are on the crystal's structure and ground state.", "Without a U, the gap in r²SCAN of a compound with moments on an open d shell can be several times too narrow."]}, "run_times": {"this_property": ["r²SCAN single point, 124 runs (spin-polarised): from 12 s (16 atoms, 144 k-points) to 42 s (32 atoms, 72 k-points) on 16 vCPUs (AMD EPYC), summing to 50 min.", "PBEsol+U single point, 4 runs (16 atoms, spin-polarised): from 9 s (32 k-points, light settings) to 12 s (60 k-points) on 4 vCPUs (AMD EPYC), summing to 41 s.", "PBEsol+U single point (16 atoms, 200 k-points, spin-polarised): 11 s on 16 vCPUs (AMD EPYC).", "PBEsol+U search for the lowest filling of the orbitals, 2 runs (16 atoms, 18 k-points, spin-polarised, light settings): 5 s each on 4 vCPUs (AMD EPYC).", "PBEsol+U relaxation (16 atoms, 60 k-points, spin-polarised, 9 steps): 15 s on 16 vCPUs (AMD EPYC).", "PBEsol+U single point with band energies, 2 runs (16 atoms, 200 k-points, spin-polarised): 13 s (bands at 22 k-points) and 27 s (bands at 190 k-points) on 16 vCPUs (AMD EPYC).", "PBEsol+U DFPT permittivity and Born charges with their ground state (16 atoms, 120 k-points, further k-points of its own for the field's response, spin-polarised): 59 s on 16 vCPUs (AMD EPYC).", "phonopy, phonon spectrum and thermal properties from given force constants (8 atoms): 5 s on 4 vCPUs (AMD EPYC).", "phonopy, phonon density of states from given force constants (8 atoms): 3 s on 4 vCPUs (AMD EPYC).", "phonopy, phonon dispersion from given force constants (8 atoms): 2 s on 4 vCPUs (AMD EPYC).", "Together these used 14 vCPU-hours."]}}